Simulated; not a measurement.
{"formula": "C19H13IN2O2", "space_group": "P2_1", "property": "refractive index and optical absorption", "method": {"name": "r²SCAN+rVV10 by independent particles, moved to HSE06's gap, without excitons, local fields, phonons or spin–orbit coupling", "program": "dft", "known_error": "In our tests on three crystals of molecules or rare-gas atoms the refractive index was 6 to 9% too high, partly because their relaxed cells are denser than the measured ones."}, "notes": ["Local fields, which are strong in a molecule or a molecular ion, would lower the index most along its bonds, and can halve the birefringence, though they hardly changed a carbonate's. If p, d or f levels of I form a band edge, spin–orbit coupling mixes them, which can brighten a weak or forbidden transition, though not one that parity forbids, and can shrink the spread between polarisations.", "The onsets rest on HSE06's gap, which is too narrow in such crystals, and leave out excitons, which lower a real edge and so take back much of that error, or reverse it. In our two tests, that gap lay 0.3 and 0.4 eV above the measured edge of absorption.", "Coordinates of k are in the reciprocal axes of the conventional cell.", "The remaining notes are on the crystal's structure and ground state.", "In a crystal of molecules, the gap in r²SCAN+rVV10 was typically 35 to 45% narrower than by G₀W₀ in our tests."], "caution": "Some of these results are doubtful; see the notes after them.", "values": {"refractive_index_at_long_wavelengths": 1.89, "electronic_permittivity": 3.56, "refractive_index_at_589_nm": 1.97, "refractive_index_at_589_nm_by_polarisation": {"along b": 1.74, "at 29° from c": 2.02, "at 40° from a": 2.13}, "birefringence_at_long_wavelengths": 0.315, "birefringence_at_589_nm": 0.393, "abbe_number": 13, "onset_of_direct_absorption_at_1_per_μm_eV": 3.46, "onset_above_band_gap_eV": 0.0, "onset_of_direct_absorption_at_10_per_μm_eV": 3.51, "direct_absorption_at_589_nm_per_μm": 0, "efficiency_of_an_ideal_solar_cell_0.5_μm_thick_by_direct_absorption_percent": 1.0}, "structure": {"cell": {"a": 8.89, "b": 7.892, "c": 11.159, "beta": 101.19}, "sites": [["C", "2a", 0.0124, -0.0049, 0.467], ["C", "2a", 0.0725, 0.4753, 0.7538], ["C", "2a", 0.085, 0.9833, 0.242], ["C", "2a", 0.1107, 0.482, 0.6352], ["C", "2a", 0.1378, 0.8251, 0.0633], ["C", "2a", 0.1631, 1, 0.4508], ["C", "2a", 0.1885, 0.4618, 0.859], ["C", "2a", 0.1917, 0.1148, 0.0738], ["C", "2a", 0.205, 0.8641, 0.9524], ["C", "2a", 0.2411, 0.0529, 0.9594], ["C", "2a", 0.2675, 0.4765, 0.6282], ["C", "2a", 0.3016, 0.0118, 0.5481], ["C", "2a", 0.3257, 0.906, 0.6504], ["C", "2a", 0.3396, 0.4557, 0.8478], ["C", "2a", 0.3792, 0.4644, 0.732], ["C", "2a", 0.4166, 0.126, 0.5327], ["C", "2a", 0.4271, 0.534, 0.2772], ["C", "2a", 0.4502, 0.639, 0.3794], ["C", "2a", 0.4614, 0.9158, 0.7362], ["H", "2a", 0.1212, 0.8292, 0.8709], ["H", "2a", 0.1584, 0.4567, 0.9484], ["H", "2a", 0.178, 0.1238, 0.8818], ["H", "2a", 0.2406, 0.8119, 0.6606], ["H", "2a", 0.3002, 0.4827, 0.5398], ["H", "2a", 0.3049, 0.7831, 0.9542], ["H", "2a", 0.3214, 0.5403, 0.21], ["H", "2a", 0.3622, 0.0824, 0.9649], ["H", "2a", 0.3637, 0.7313, 0.3907], ["H", "2a", 0.3999, 0.2055, 0.4518], ["H", "2a", 0.4282, 0.4435, 0.9293], ["H", "2a", 0.4987, 0.4615, 0.7232], ["H", "2a", 0.4822, 0.8283, 0.8126], ["O", "2a", 0.096, 0.6889, 0.0952], ["O", "2a", 0.199, 0.2564, 0.1155], ["N", "2a", 0.1323, 0.9754, 0.1272], ["N", "2a", 0.1958, 0.9956, 0.3365], ["I", "2a", 0.0421, 0.5205, 0.3586]], "relaxed_in": "r²SCAN+rVV10", "starting_structure": "a measured one from the Crystallography Open Database"}, "ground_state": {"method": "r²SCAN+rVV10", "program": "dft", "energy_above_hull_meV_per_atom": 234, "magnetic_order": "none"}, "notes_on_the_results": {"notes": ["Every transition is moved up by 0.68 eV, which makes the least direct gap 3.46 eV, as in HSE06. That is also its band gap.", "The transition across r²SCAN+rVV10's least direct gap, at a point near k = (0.5, 0.28, 0), is weak: its Kane energy 2|p|²/m is 0.31 eV, as a mean over polarisations. That is summed over the 2 transitions within about 0.03 eV of the lowest. The first transition at that point whose mean Kane energy is 1 eV or more lies 0.55 eV higher. But absorption is strong just above that gap, so the transition across the least direct gap doesn't describe the edge.", "Some polarisation reaches 1 per μm at 3.46 eV, but from 3.73 to 3.90 eV none does, and only at 3.97 eV do they all. The first polarisation lies at 39° from a and the last along b, 90° apart. In between, the strongest absorption falls back to 0.00 per μm, at 3.81 eV.", "Up to 10 eV, the mean ε₂, smoothed by 0.1 eV, has 5 peaks, of which the lowest in energy and the most prominent are 2.1 at 3.6 eV, 4.0 at 4.2 eV, 3.6 at 5.3 eV and 3.8 at 6.5 eV.", "A weaker band lies below the main absorption, and the onset at 1 per μm may be either's.", "The remaining notes are on the crystal's structure and ground state.", "Its volume ends 7% smaller than in the measured structure from which it began. The calculation leaves out thermal and zero-point expansion."]}, "run_times": {"this_property": ["HSE06 single point with band energies (74 atoms, 12 k-points, bands at 8 k-points): 78 s on 32 vCPUs (Intel Xeon).", "r²SCAN+rVV10 single point with independent-particle optics (74 atoms, 24 k-points, 311 bands, k·p interpolation between the k-points): 1.9 min on 16 vCPUs (Intel Xeon).", "r²SCAN+rVV10 single point with independent-particle optics (74 atoms, 24 k-points, 1 k-point for the optics, 105 empty bands): 66 s on 16 vCPUs (Intel Xeon).", "Together these used 89 vCPU-minutes."]}}